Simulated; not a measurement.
{"formula": "H3PO3", "space_group": "Pna2_1", "property": "band gap", "method": {"name": "HSE06, without phonons or spin–orbit coupling, but for the values that name the coupling", "program": "dft", "known_error": "In our tests on crystals of molecules or rare-gas atoms, HSE06's gap was 2 to 4.6 eV narrower than our G₀W₀'s and 3.8 narrower than one measured band gap, though 0.3 above one edge of absorption."}, "notes": ["HSE06's band edges were sought on its k-mesh, at points where the ground state's bands lie at or near their edges, and where its own levels pointed to a narrower gap. So a place that symmetry doesn't fix is usually taken from those bands, and is only rough.", "Coordinates of k are in the reciprocal axes of the conventional cell."], "caution": "The crystal's structure or ground state is in some doubt; see the notes after the results.", "values": {"band_gap_eV": 9.03, "gap_type": "indirect", "valence_top_at": "near k = (0.43, 0, 0)", "conduction_bottom_at": "near k = (0.48, 0.5, 0.35)", "least_direct_gap_eV": 9.1, "least_direct_gap_at": "near k = (0.48, 0.5, 0.35)", "band_gap_with_spin_orbit_eV": 9.03}, "structure": {"cell": {"a": 7.05, "b": 11.937, "c": 6.6}, "sites": [["H", "4a", 0.0109, 0.1513, 0], ["H", "4a", 0.0361, 0.2339, 0.4462], ["H", "4a", 0.0896, 0.5623, 0.4394], ["H", "4a", 0.1768, 0.9791, 0.7749], ["H", "4a", 0.2077, 0.5977, 0.866], ["H", "4a", 0.1973, 0.3093, 0.734], ["P", "4a", 0.0185, 0.8774, 0.2986], ["P", "4a", 0.0474, 0.623, 0.7513], ["O", "4a", 0.0098, 0.2545, 0.2998], ["O", "4a", 0.0377, -0.0024, 0.77], ["O", "4a", 0.1059, 0.6321, 0.5249], ["O", "4a", 0.0872, 0.2035, 0.6643], ["O", "4a", 0.1031, 0.4635, 0.291], ["O", "4a", 0.2356, 0.8829, 0.2581]], "relaxed_in": "r²SCAN+rVV10", "starting_structure": "a calculated one from the Materials Project"}, "ground_state": {"method": "r²SCAN+rVV10", "program": "dft", "energy_above_hull_meV_per_atom": 6, "band_gap_eV": 7.78, "magnetic_order": "none"}, "notes_on_the_results": {"notes": ["Spin–orbit coupling doesn't change the gap in r²SCAN on this structure, and so is taken not to change HSE06's.", "The remaining notes are on the crystal's structure and ground state.", "Learned potentials relaxed some other structures of this formula and put them higher, and DFT didn't calculate them, so one may still be lower."]}, "run_times": {"this_property": ["HSE06 single point with band energies (56 atoms, 12 k-points, bands at 10 k-points): 56 s on 16 vCPUs (AMD EPYC).", "r²SCAN single point (56 atoms, 18 k-points): 45 s on 4 vCPUs (Intel Xeon).", "r²SCAN single point (56 atoms, 72 k-points): 14 s on 16 vCPUs (AMD EPYC).", "r²SCAN single point with band energies, 3 runs (56 atoms, 18 k-points): from 16 s (bands at 33 k-points) to 31 s (bands at 56 k-points) on 16 vCPUs (AMD EPYC), summing to 63 s.", "r²SCAN+SOC single point with band energies (56 atoms, 18 k-points, with a search for the band edges over many further k-points): 3.2 min on 16 vCPUs (AMD EPYC).", "Together these used 90 vCPU-minutes.", "Of these, the runs added for a study of the band edges with spin–orbit coupling (methods run: r²SCAN, r²SCAN+SOC) used 75 vCPU-minutes.", "A calculation may also rest on runs that weren't added for it."]}}